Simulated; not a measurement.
{"formula": "Nb0.5Au0.5", "space_group": "Im-3m", "property": "random alloy", "of": {"alloy": "Nb1-xAux", "x": 0.5}, "method": {"name": "r²SCAN on a special quasirandom cell of 60 atoms, at 0 K and without the entropy of mixing", "program": "The DFT code, and icet 4.0 for the arrangement", "known_error": "In our tests on six alloys of two metals, the mixing energy missed the measured or fitted one by 17 meV per atom on average, and by 48 in Cu–Au."}, "notes": ["Neither end member was found to have moments, and the cell was calculated without spin.", "The distances are means over each shared site's 8 nearest atoms in the structure that is given, and leave out any bond that the cell has formed since."], "caution": "Some of these results are doubtful; see the notes after them.", "structure": {"cell": {"a": 3.297}, "sites": [[{"Nb": 0.5, "Au": 0.5}, "2a", 0, 0, 0]], "relaxed_in": "r²SCAN", "starting_structure": "one between the relaxed Nb and Au, both begun in the structure of Nb, which is a measured one from the Crystallography Open Database"}, "values": {"mixing_energy_meV_per_atom": -45.9, "interaction_parameter_eV_per_shared_site": -0.183, "formation_energy_eV_per_atom": -0.036, "density_g_per_cm3": 13.6, "volume_Å3_per_atom": 17.7, "volume_above_vegards_law_percent": 0.6, "mean_lengths_of_the_given_structures_bonds_Å": {"Nb–Nb": 2.87, "Nb–Au": 2.9, "Au–Au": 2.9}}, "ground_state": {"method": "r²SCAN", "program": "dft", "energy_above_hull_meV_per_atom": 148}, "notes_on_the_results": {"notes": ["The cell didn't keep the structure that is given, since its atoms lie 0.33 Å (rms) from their sites and it was strained by 9%, so its values are those of a distorted form.", "Among measured and predicted phases the hull is of Nb3Au2 (I4/mmm) and NbAu2 (P6/mmm), and lies 194 meV per atom below the end members in this structure, from which the mixing energy is taken.", "The mixing energy takes the end members on their usual meshes, and would be −45.2 meV per atom with them on the cell's own k-points. In our tests on small cells of metals, the k-points left errors of up to 4 meV per atom in the mixing energy.", "The structure is the supercell's average, in Nb's symmetry, and the atoms lie up to 0.49 Å from its sites. A learned potential took the relaxation's first steps, and DFT finished it.", "The formation energy is relative to fcc Au and bcc Nb.", "Another structure of this formula, one from Alexandria in space group Cmme, lies 105 meV per atom below the crystal. That structure has a formation energy of −0.141 eV per atom and 17.6 Å³ per atom, and is listed with 4 atoms in its primitive cell. On its own mesh of k-points, that structure's gap is zero in r²SCAN."]}, "run_times": {"this_property": ["r²SCAN single point, 13 runs: from 1 s (1 atom, 8×8×8 k-mesh, spin-polarised) to 43 s (1 atom, 6,000 k-points) on 4 vCPUs, summing to 1.8 min.", "r²SCAN single point (60 atoms, 100 k-points): 8.8 min on 16 vCPUs (AMD EPYC).", "r²SCAN relaxation, 6 runs (1 atom): from 1 s (13×13×13 k-mesh, 2 steps) to 9 s (23×23×23 k-mesh, 5 steps) on 4 vCPUs (AMD EPYC), summing to 36 s.", "r²SCAN relaxation (60 atoms, 48 k-points, 4 steps): 15 min on 16 vCPUs (AMD EPYC).", "r²SCAN single point with band energies, 2 runs (1 atom, 14×14×14 k-mesh, bands at 376 k-points): 2 to 3 s each on 4 vCPUs.", "The learned potential PET-MAD, first guess at the structure, which DFT may not use (1 atom): 18 s on 4 vCPUs (Intel Xeon).", "The learned potential PET-MAD, relaxations of the shaken end members, with the choice of their supercell (60 atoms): 54 s on 4 vCPUs (Intel Xeon).", "icet and the learned potential PET-MAD, search for a special quasirandom structure, and its relaxation to start DFT from (60 atoms): 71 s on 4 vCPUs (Intel Xeon).", "r²SCAN relaxation, unconverged, 2 runs (60 atoms, 48 k-points, 6 steps): 28 to 31 min each on 16 vCPUs (AMD EPYC).", "Together these used 22 vCPU-hours.", "Its runs, timed or not, include those on its pure end members."]}}